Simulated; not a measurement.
{"formula": "FeSiO3", "space_group": "Pbca", "property": "relaxed structure and ground state", "method": {"name": "PBE+D3", "program": "dft", "in_general": "The crystal is relaxed with density functional theory in a plane-wave PAW code, using PBE+D3, with spin. That is PBE, a GGA functional, with the D3(BJ) correction for dispersion forces. DFT starts from a learned potential's guess (PET-MAD or PET-OMat) where that lies near the starting structure, and from the starting structure too where the guess goes far. A few collinear magnetic orders are tried wherever a moment survives, and the relaxation keeps the starting symmetry unless such an order lowers it. All this is at 0 K, for perfectly ordered crystals, without zero-point energy, spin–orbit coupling or a Hubbard U."}, "caution": "Some of these results are doubtful; see the notes after them.", "structure": {"cell": {"a": 5.347, "b": 19.136, "c": 8.939}, "sites": [["Fe", "8c", 0.0756, 0.1249, 0.1649], ["Fe", "8c", 0.0876, 0.1231, 0.4625], ["Si", "8c", 0.1009, 0.7216, 0.6623], ["Si", "8c", 0.2157, 0.0327, 0.8362], ["O", "8c", 0.111, 0.6925, 0.1612], ["O", "8c", 0.1317, 0.6861, 0.4984], ["O", "8c", 0.0676, 0.5566, 0.7148], ["O", "8c", 0.162, 0.1952, 0.764], ["O", "8c", 0.2147, 0.5693, 0.9948], ["O", "8c", 0.2156, 0.5531, 0.3417]], "relaxed_in": "PBE+D3", "starting_structure": "a measured one from the Crystallography Open Database", "before_relaxation": {"space_group": "Pbca", "cell": {"a": 5.239, "b": 18.417, "c": 9.073}, "sites": [["Fe", "8c", 0.1259, 0.1242, 0.1539], ["Fe", "8c", 0.1338, 0.1223, 0.5145], ["Si", "8c", 0.0486, 0.7276, 0.661], ["Si", "8c", 0.211, 0.0268, 0.8346], ["O", "8c", 0.039, 0.6847, 0.166], ["O", "8c", 0.06, 0.6881, 0.5039], ["O", "8c", 0.084, 0.5523, 0.7027], ["O", "8c", 0.182, 0.1977, 0.736], ["O", "8c", 0.193, 0.567, 0.9804], ["O", "8c", 0.215, 0.5611, 0.3374]]}}, "values": {"volume_Å3_per_atom": 11.43, "density_g_per_cm3": 3.83, "formation_energy_eV_per_atom": -2.058, "band_gap_eV": 0.11, "least_direct_gap_eV": 0.11, "magnetic_order": "antiferromagnetic", "net_spin_moment_μB_per_formula_unit": 0.0, "largest_atomic_spin_moment_μB": 3.36}, "measured": ["Measured at an unlisted temperature: a = 5.239 Å, b = 18.417 Å and c = 9.073 Å (Hugh-Jones et al., Physics and Chemistry of Minerals, 1997; COD 9006422). That crystal was made under high pressure. The relaxed volume is 4.5% larger. In the measured cell, the relaxed fractional coordinates put the farthest atom 0.53 Å from its measured place."], "notes_on_the_results": {"notes": ["Relaxed FeSiO₃: space group Pbca, 80 atoms in the primitive cell, 11.43 Å³ per atom, 3.83 g/cm³", "Neighbours: Fe1 has 6 O at 2.08 to 2.37 Å and 1 Fe at 2.66 Å [FeO₆ octahedron, uneven bonds, angles 83 to 95°]. Fe2 has 4 O (2 at 1.95, 1 at 2.02 and 1 at 2.03 Å) and 1 Fe at 2.66 Å [FeO₄, with angles of 91 to 158°]. Si1 and Si2 have 4 O at 1.62 to 1.65 Å [SiO₄ tetrahedron, angles 107 to 114°]. O1 has 1 Si at 1.65 Å and 3 Fe (1 at 2.03, 1 at 2.12 and 1 at 2.25 Å). O2 and O5 have 1 Si at 1.62 Å and 2 Fe at 1.95 to 2.17 Å. O3 and O4 have 2 Si at 1.63 to 1.65 Å (139 to 143° apart). O6 has 1 Si at 1.64 Å and 3 Fe (1 at 2.02, 1 at 2.08 and 1 at 2.37 Å). The shortest Fe–Si distance is 3.08 Å and Si–Si 3.09 Å.", "DFT ends in this structure from a learned potential's guess, which lay near the starting structure.", "Formation energy: −2.058 eV per atom, from ferromagnetic bcc Fe (space group Im-3m), Si (space group Fd-3m) and O₂ molecules.", "D3's coefficients for Fe aren't steady in this crystal. As its lengths go from 85% to 102%, their change moves D3's energy by 61 meV per atom, by the program s-dftd3. In our tests of HSE06+D3, crystals in which it moved by over 8 meV per atom typically came out 2% larger in volume than in r²SCAN+rVV10, and others 3% smaller. So this cell and its energy may be false.", "Magnetism: antiferromagnetic, with no net moment. Spins are parallel out to 4.64 Å, and opposed in all of the Fe2–Fe2 pairs at 4.85 Å and in all of the Fe1–Fe2 pairs at 5.15 Å. The spins form alternating (010) layers, 4.8 Å apart. The moments within atomic spheres, whose radii are about 0.4 of each atom's shortest bond and so grow with it, are Fe1 ±3.36, Fe2 ±3.26, O1 ±0.13, O2 ±0.11, O5 ±0.10, O6 ±0.13 μB.", "This is the lowest state found from 82 collinear starts. On the structure relaxed from parallel spins, rougher runs with fewer k-points give the states these energies in meV per Fe, by the share of pairs that are opposed: this order (none of Fe1–Fe2 at 2.66 Å, all of Fe2–Fe2 at 4.85 Å, all of Fe1–Fe2 at 5.15 Å and none of Fe2–Fe2 at 5.79 Å), −2.7; none of Fe1–Fe2 at 2.66 Å, half of Fe2–Fe2 at 4.85 Å, half of Fe1–Fe2 at 5.15 Å and all of Fe2–Fe2 at 5.79 Å, −1.5; none of Fe1–Fe2 at 2.66 Å, all of Fe2–Fe2 at 4.85 Å, none of Fe1–Fe2 at 5.15 Å and none of Fe2–Fe2 at 5.79 Å, −1.4; parallel, 0; all of Fe1–Fe2 at 2.66 Å, all of Fe2–Fe2 at 4.85 Å, none of Fe1–Fe2 at 5.15 Å and all of Fe2–Fe2 at 5.79 Å, +224. With the full k-points, and relaxed only where that promised a gain, this state lies 2.7 meV per Fe below parallel spins. Relaxing this order promised next to no gain, so its structure is the one to which the parallel start relaxed. The list leaves out further states, from −1.3 up.", "Band gap (PBE+D3): 0.11 eV, direct, at Γ."], "on_the_method": {"caveats": ["D3's coefficients for Fe aren't steady in this crystal. As its lengths go from 85% to 102%, their change moves D3's energy by 61 meV per atom, by the program s-dftd3. In our tests of HSE06+D3, crystals in which it moved by over 8 meV per atom typically came out 2% larger in volume than in r²SCAN+rVV10, and others 3% smaller. So this cell and its energy may be false.", "D3's coefficients change steeply with this crystal's size, which may have given it a false cell, energy, modulus or magnetic order."]}}, "run_times": {"this_calculation": ["The learned potential PET-OMat, first guess at the structure, which DFT may not use (80 atoms): 17 s on 4 vCPUs (AMD EPYC).", "PBE+D3 single point, 88 runs: from 23 s (80 atoms, 24 k-points, light settings) to 3.9 min (80 atoms, 96 k-points, spin-polarised) on 16 vCPUs, summing to 1.7 h.", "PBE+D3 relaxation, 2 runs (spin-polarised): 3.1 min (80 atoms, 40 k-points, 12 steps) and 7.7 min (160 atoms, 12 k-points, 10 steps) on 16 vCPUs.", "PBE+D3 single point with band energies, 2 runs (80 atoms, 48 k-points, spin-polarised): 2.4 min (bands at 20 k-points) and 3.3 min (bands at 72 k-points) on 16 vCPUs.", "s-dftd3, D3 dispersion energies at several volumes (80 atoms): 1 s on 4 vCPUs (AMD EPYC).", "Together these used 31 vCPU-hours."]}}